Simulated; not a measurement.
{"formula": "C15H18ClNO", "space_group": "P2_1", "property": "spin–orbit splittings at the band edges", "method": {"name": "r²SCAN with spin–orbit coupling", "program": "dft", "known_error": "In our tests on 11 semiconductors with no atom heavier than tellurium, r²SCAN's split-off energies were typically 5% under the measured ones (in Carrier and Wei, arXiv:cond-mat/0403409), while its gaps are usually too narrow, and its spin splittings have had only one test against measurement (Sakano et al., arXiv:1205.3005)."}, "notes": ["The bands, and so the gap, were made self-consistent with spin–orbit coupling, with no atom moved.", "Coordinates of k are in the reciprocal axes of the conventional cell.", "The remaining notes are on the crystal's structure and ground state.", "In a crystal of molecules, the gap in r²SCAN+rVV10 was typically 35 to 45% narrower than by G₀W₀ in our tests."], "values": {"r²SCAN_gap_without_the_coupling_eV": 4.35, "r²SCAN_gap_with_the_coupling_eV": 4.35, "valence_top_at": "near k = (0.08, 0, 0.17)", "conduction_bottom_at": "Γ", "valence_spin_splitting_meV": 0, "conduction_spin_splitting_meV": 0, "conduction_spin_splitting_coefficient_α_eV_Å": "under 0.05"}, "structure": {"cell": {"a": 8.491, "b": 8.92, "c": 9.264, "beta": 113.71}, "sites": [["C", "2a", 0.005, -0.0098, 0.3771], ["C", "2a", 0.0214, 0.1445, 0.4016], ["C", "2a", 0.1027, 0.7406, 0.6993], ["C", "2a", 0.1361, 0.4322, 0.7485], ["C", "2a", 0.1747, 0.6315, 0.3167], ["C", "2a", 0.1802, 0.7212, 0.1823], ["C", "2a", 0.2065, 0.0677, 0.1417], ["C", "2a", 0.2458, 0.6833, 0.8242], ["C", "2a", 0.2609, 0.529, 0.8482], ["C", "2a", 0.2601, 0, 0.018], ["C", "2a", 0.327, 0.7671, 0.1759], ["C", "2a", 0.3459, 0.6357, 0.4599], ["C", "2a", 0.3802, 0.7875, 0.9328], ["C", "2a", 0.493, 0.6052, 0.4095], ["C", "2a", 0.502, 0.7272, 0.2973], ["H", "2a", 0.1038, 0.9156, 0.4543], ["H", "2a", 0.0588, 0.7523, 0.0876], ["H", "2a", 0.0894, 0.861, 0.683], ["H", "2a", 0.0702, 0.6716, 0.3469], ["H", "2a", 0.0679, 0.0564, 0.1059], ["H", "2a", 0.1314, 0.1903, 0.4993], ["H", "2a", 0.1495, 0.3126, 0.7717], ["H", "2a", 0.1398, 0.5153, 0.278], ["H", "2a", 0.2713, 0.0164, 0.2568], ["H", "2a", 0.3445, 0.5554, 0.5486], ["H", "2a", 0.3707, 0.4844, 0.9467], ["H", "2a", 0.3643, 0.7467, 0.5155], ["H", "2a", 0.4059, 0.8775, 0.8658], ["H", "2a", 0.3839, 0.0995, 0.4887], ["H", "2a", 0.4143, 0.1917, 0.7606], ["H", "2a", 0.4382, 0.329, 0.6363], ["H", "2a", 0.4997, 0.7273, 0.9976], ["H", "2a", 0.4727, 0.496, 0.3502], ["O", "2a", 0.247, 0.0708, 0.8998], ["N", "2a", 0.3244, 0.8586, 0.0478], ["Cl", "2a", 0.2542, 0.2638, 0.1634]], "relaxed_in": "r²SCAN+rVV10", "starting_structure": "a measured one from the Crystallography Open Database"}, "ground_state": {"method": "r²SCAN+rVV10", "program": "dft", "energy_above_hull_meV_per_atom": 185, "magnetic_order": "none"}, "notes_on_the_results": {"notes": ["Without the coupling, neither edge is a threefold level that lies clear of the other bands, so no split-off energy is given.", "Spins at the valence edge: the band's two branches lie within 1 meV of each other. The edge lies 0.163 Å⁻¹ from Γ, where time reversal makes them meet, and 1.2 meV higher than the band there. That is more than the splitting, so the edge has been moved by something else, and no linear coefficient describes it.", "Spins at the conduction edge: the band's two branches lie within 1 meV of each other. Near Γ they have no splitting that is linear in k, or one with a coefficient under 0.05 eV Å.", "The remaining notes are on the crystal's structure and ground state.", "Its volume ends 8% smaller than in the measured structure from which it began. The calculation leaves out thermal and zero-point expansion."]}, "run_times": {"this_property": ["r²SCAN single point, 2 runs (72 atoms): 7 s (16 k-points) and 24 s (72 k-points) on 16 vCPUs (AMD EPYC).", "r²SCAN single point with band energies, 2 runs (72 atoms, 16 k-points): 8 s (bands at 6 k-points) and 26 s (bands at 68 k-points) on 16 vCPUs (AMD EPYC).", "r²SCAN+SOC single point with band energies (72 atoms, 16 k-points, with a search for the band edges over many further k-points): 98 s on 16 vCPUs (AMD EPYC).", "Together these used 43 vCPU-minutes."]}}